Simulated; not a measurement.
{"formula": "C8H8Cl2CoN4", "space_group": "I4_122", "property": "dielectric response", "method": {"name": "r²SCAN+rVV10 finite displacements for the vibrations and the Born charges, by forces and Berry phases, and HSE06 perturbation theory for the electronic permittivity, at 0 K, in its magnetic order", "program": "dft", "known_error": "In our tests of this method on magnetic insulators in which HSE06 gave a value, most of them with a U, the electronic permittivity was typically 5% from the measured one (12 crystals, whose mean errors reached 10%), and the static one typically 7% (15, many measured at room temperature, whose mean errors reached 21%), but no tested crystal was molecular or hydrogen-bonded."}, "notes": ["Perturbation theory here doesn't take r²SCAN with spin, so the electronic permittivity is HSE06's, on the same structure.", "Harmonic stretches of bonds to H lie several per cent above the real ones.", "Any group that turns in the real crystal, and would add to the static permittivity, is held here in one orientation.", "The indices and the reflectance, at normal incidence, hold well below the gap and above the vibrations, and the polarisability is by Clausius and Mossotti's relation. A single permittivity is a mean over directions, and the single index and the reflectance follow from the mean electronic permittivity. The principal indices are listed lowest first, and the birefringence is their spread.", "Tensors have x along a and y in the plane of a and b, and a Born tensor is that of the atom at its site's listed position, with a row for each direction of the field. An element's sites are numbered in the structure's order.", "The listed frequencies are harmonic, at Γ and transverse, with each degenerate set given once. Stability away from Γ wasn't calculated.", "The static permittivity is for a cell that keeps its shape, so it leaves out any part from a piezoelectric strain.", "The remaining notes are on the crystal's structure and ground state.", "Without a U, the gap in r²SCAN+rVV10 of a compound with moments on an open d shell can be several times too narrow.", "r²SCAN+rVV10 can choose the wrong magnetic order, or give one to a crystal that really has none."], "caution": "Some of these results are doubtful; see the notes after them.", "structure": {"cell": {"a": 7.295, "c": 19.669}, "sites": [["Co", "4a", 0, 0, 0], ["C", "8f", 0.0616, 0.25, 0.125], ["C", "8f", 0.4284, 0.25, 0.125], ["C", "16g", 0.1646, 0.1704, 0.3242], ["N", "16g", 0.146, 0.1598, 0.075], ["H", "8f", 0.5764, 0.25, 0.125], ["H", "8f", 0.9134, 0.25, 0.125], ["H", "16g", 0.0971, 0.1044, 0.2818], ["Cl", "8e", 0.233, 0.767, 0]], "relaxed_in": "r²SCAN+rVV10", "starting_structure": "a measured one from the Crystallography Open Database"}, "values": {"static_permittivity": 3.73, "electronic_permittivity": 2.89, "ionic_permittivity": 0.85, "refractive_index": 1.7, "principal_refractive_indices": [1.693, 1.693, 1.712], "birefringence": 0.018, "reflectance_below_the_gap": 0.067, "electronic_polarisability_Å3_per_formula_unit": 24.1, "static_permittivity_tensor": [[3.65, 0, 0], [0, 3.65, 0], [0, 0, 3.91]], "electronic_permittivity_tensor": [[2.87, 0, 0], [0, 2.87, 0], [0, 0, 2.93]], "born_charges_e": [{"site": "Co", "mean": 1.73, "tensor": [[1.8, -0.37, 0], [-0.37, 1.8, 0], [0, 0, 1.6]]}, {"site": "C1", "mean": 0.4, "tensor": [[0.46, 0, 0], [0, 0.28, 0.19], [0, 0.2, 0.47]]}, {"site": "C2", "mean": -0.29, "tensor": [[0.06, 0, 0], [0, -0.27, -0.44], [0, -0.29, -0.65]]}, {"site": "C3", "mean": 0.35, "tensor": [[0.2, -0.2, 0.25], [0.1, 0.43, 0.14], [0.19, -0.27, 0.41]]}, {"site": "N", "mean": -0.59, "tensor": [[-0.83, 0.14, 0.2], [-0.06, -0.37, -0.18], [-0.05, -0.22, -0.58]]}, {"site": "H1", "mean": 0.17, "tensor": [[0.12, 0, 0], [0, 0.15, 0.03], [0, -0.01, 0.24]]}, {"site": "H2", "mean": 0.17, "tensor": [[0.11, 0, 0], [0, 0.11, 0.04], [0, 0.01, 0.28]]}, {"site": "H3", "mean": 0.16, "tensor": [[0.15, -0.02, -0.03], [-0.08, 0.21, -0.08], [-0.04, -0.05, 0.11]]}, {"site": "Cl", "mean": -1.14, "tensor": [[-1.21, 0.25, -0.02], [0.25, -1.21, -0.02], [-0.11, -0.11, -1.01]]}], "infrared_active_frequencies_cm-1": [51, 64, 95, 102, 103, 138, 149, 157, 169, 172, 183, 199, 227, 238, 254, 265, 367, 382, 446, 660, 665, 697, 719, 730, 830, 833, 965, 965, 995, 1016, 1023, 1038, 1087, 1092, 1092, 1156, 1211, 1224, 1280, 1283, 1367, 1371, 1421, 1483, 1484, 1593, 1616, 1620, 3201, 3203, 3209, 3213, 3224], "permittivity_that_each_adds": [0.04, 0.0, 0.03, 0.01, 0.01, 0.0, 0.21, 0.18, 0.01, 0.0, 0.01, 0.0, 0.06, 0.15, 0.02, 0.03, 0.0, 0.0, 0.0, 0.0, 0.0, 0.0, 0.01, 0.01, 0.0, 0.0, 0.0, 0.0, 0.0, 0.0, 0.0, 0.0, 0.0, 0.0, 0.0, 0.0, 0.0, 0.0, 0.0, 0.0, 0.0, 0.0, 0.01, 0.0, 0.0, 0.0, 0.0, 0.01, 0.0, 0.0, 0.0, 0.0, 0.0], "other_optical_frequencies_cm-1": [98, 102, 132, 147, 148, 165, 170, 178, 208, 214, 215, 217, 259, 387, 460, 461, 668, 698, 701, 733, 833, 965, 1003, 1004, 1024, 1039, 1045, 1087, 1092, 1096, 1164, 1168, 1227, 1287, 1371, 1430, 1432, 1486, 1593, 1596, 1625, 3209, 3210, 3210, 3211, 3214, 3225, 3225], "highest_polar_longitudinal_frequency_cm-1": 3224}, "ground_state": {"method": "r²SCAN+rVV10", "program": "dft", "energy_above_hull_meV_per_atom": 223, "magnetic_order": "antiferromagnetic"}, "notes_on_the_results": {"notes": ["Of the 0.85 that the ions add to the mean permittivity, 0.21 comes from the vibration at 149 cm⁻¹ (kinetic energy 68% Cl and 19% Co), 0.18 from that at 157 cm⁻¹ (65% Cl, 18% C and 11% N) and 0.15 from that at 238 cm⁻¹ (70% Co, 14% Cl and 11% C). The polar vibrations' mean frequency, weighted by what each adds and taken over inverse squares, is 171 cm⁻¹. That leaves out those under 95 cm⁻¹, which together add only 0.04.", "The lowest optical vibration's kinetic energy is 61% C, 14% Cl and 14% H, and the highest one's 91% H.", "The lowest vibration at Γ, at 51 cm⁻¹, is too near zero to tell whether the crystal would distort.", "For comparison, the crystal was relaxed again and calculated wholly in PBEsol, with a U of 3.32 eV on Co, without dispersion forces. Its volume there is 6.3% larger. Its gap on the k-mesh is then 2.30 eV. That gives a mean electronic permittivity of 3.00 and a static one of 4.13, with the lowest vibration at 44 cm⁻¹. That relaxation, and any run in PBEsol with phonons or Berry phases, count in this record's times, but not in its values."]}, "run_times": {"this_property": ["r²SCAN+rVV10 finite-difference Γ-point phonons with their ground state (46 atoms, 32 k-points, spin-polarised): 63 min on 16 vCPUs (Intel Xeon).", "r²SCAN+rVV10 single point with Berry-phase polarisation, 37 runs (46 atoms, 4×4×4 k-mesh, spin-polarised): 36 s to 2.4 min each on 16 vCPUs, summing to 58 min.", "HSE06 single point (46 atoms, 9 k-points, spin-polarised): 83 s on 16 vCPUs (Intel Xeon).", "HSE06 DFPT permittivity and Born charges with their ground state (46 atoms, 9 k-points, further k-points of its own for the field's response, spin-polarised): 11 min on 32 vCPUs (Intel Xeon).", "PBEsol+U single point, 3 runs (46 atoms, spin-polarised): from 10 s (32 k-points) to 31 s (75 k-points) on 16 vCPUs (AMD EPYC), summing to 58 s.", "PBEsol+U search for the lowest filling of the orbitals (46 atoms, 9 k-points, spin-polarised, light settings): 71 s on 4 vCPUs (AMD EPYC).", "PBEsol+U relaxation (46 atoms, 32 k-points, spin-polarised, 10 steps): 50 s on 16 vCPUs (AMD EPYC).", "PBEsol+U single point with band energies, 3 runs (46 atoms, 75 k-points, spin-polarised): from 27 s (bands at 25 k-points) to 62 s (bands at 58 k-points) on 16 vCPUs (AMD EPYC), summing to 2.4 min.", "PBEsol+U DFPT Γ-point phonons, permittivity and Born charges with their ground state (46 atoms, 32 k-points, 32-point k-mesh for the field's response in a reduced basis, spin-polarised): 3.4 h on 16 vCPUs (Intel Xeon).", "Together these used 93 vCPU-hours."]}}